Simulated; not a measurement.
{"formula": "Pd3AgAu4", "space_group": "I4/mmm", "property": "plasma frequency and Fermi velocity", "method": {"name": "r²SCAN", "program": "The DFT code and BoltzTraP2 26.3.1", "known_error": "In our tests on 28 metals, its plasma frequencies missed the measured ones by 13% in the median and were mostly too high, most of all in the magnets Fe and FeSn, at 1.7 and 2.6 times the measured."}, "notes": ["BoltzTraP2 interpolated the bands from 2397 irreducible k-points. The sums over the Fermi surface are at 300 K, without spin–orbit coupling. The plasma frequency is Drude's, unscreened. All electrons are taken to have one mean free path λ, which isn't calculated. Correlations that make electrons heavier are left out."], "structure": {"cell": {"a": 4.061, "c": 15.941}, "sites": [["Pd", "2a", 0, 0, 0], ["Pd", "4e", 0, 0, 0.2498], ["Ag", "2b", 0, 0, 0.5], ["Au", "8g", 0, 0.5, 0.1267]], "relaxed_in": "r²SCAN", "starting_structure": "a calculated one from the Open Quantum Materials Database"}, "values": {"plasma_frequency_eV": 5.23, "rms_fermi_velocity_1e5_m_per_s": 7.57, "resistivity_times_mean_free_path_1e-16_ohm_m2": 14.9, "lowest_plasma_frequency_eV": 4.77, "highest_plasma_frequency_eV": 5.45, "resistivity_times_mean_free_path_along_best_axis_1e-16_ohm_m2": 13.5, "resistivity_times_mean_free_path_along_worst_axis_1e-16_ohm_m2": 19.0}, "ground_state": {"method": "r²SCAN", "program": "dft", "energy_above_hull_meV_per_atom": 4, "magnetic_order": "none"}, "notes_on_the_results": {"notes": ["The plasma frequency is 5.45 eV in the ab plane and 4.77 along c, with a root mean square of 5.23. On their own k-mesh, these sums have 0.30 states per eV and atom at the Fermi level.", "The resistivity times λ is 13.5 × 10⁻¹⁶ Ω m² in the ab plane and 19.0 along c, with a harmonic mean of 14.9."]}, "run_times": {"this_property": ["r²SCAN single point with band energies, 2 runs (8 atoms, 400 k-points): 18 s (bands at 60 k-points) and 27 s (bands at 161 k-points) on 4 vCPUs (AMD EPYC).", "r²SCAN single point with band energies, 9 runs (8 atoms, 400 k-points): from 11 s (bands at 320 k-points) to 18 s (bands at 799 k-points) on 16 vCPUs (AMD EPYC), summing to 2.3 min.", "BoltzTraP2, band interpolation and Boltzmann transport, 5 runs (8 atoms, 5 bands): from 13 s (60 irreducible k-points) to 55 s (2,397 irreducible k-points) on 4 vCPUs (AMD EPYC), summing to 2.2 min.", "Together these used 48 vCPU-minutes."]}}